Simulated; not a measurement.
{"formula": "InAl2F9", "space_group": "P321", "property": "elastic stiffness", "method": {"name": "r²SCAN, from the stresses under strains of about 1% with the atoms relaxed, at 0 K", "program": "dft", "known_error": "In our tests of r²SCAN on semiconductors and insulators without moments, the bulk modulus was typically 6% from the measured one (167 crystals), and the shear modulus 4%, mostly too high (57)."}, "notes": ["The constants are the independent ones, in Voigt's notation, with x along a and y in the plane of a and b.", "The first three moduli are a polycrystal's, as Hill's means of Reuss's and Voigt's bounds, and they give the sound speeds and the Debye temperature. The hydrostatic bulk modulus is a single crystal's, in the limit of zero pressure. The minimum conductivity is Cahill's estimate of what vibrations alone would carry in the same solid fully disordered, at high temperature, and isn't the crystal's.", "An elastically stable crystal can still have unstable vibrations.", "The remaining notes are on the crystal's structure and ground state.", "The gap of a halide in r²SCAN is typically 25 to 35% too narrow, by our tests."], "caution": "Some of these results are doubtful; see the notes after them.", "values": {"bulk_modulus_GPa": 26.9, "shear_modulus_GPa": 42.8, "young_modulus_GPa": 83.9, "poisson_ratio": -0.02, "elastically_stable": true, "elastic_constants_GPa": {"C11": 62.1, "C12": -30.9, "C13": 31.4, "C33": 173, "C44": 69.8, "C14": -27.1}, "density_g_per_cm3": 3.85, "hydrostatic_bulk_modulus_GPa": 13.6, "bulk_modulus_bounds_GPa": [13.6, 40.1], "shear_modulus_bounds_GPa": [30.7, 54.9], "universal_anisotropy_index": 5.9, "bulk_over_shear_modulus": 0.63, "young_moduli_along_x_y_z_GPa": [31.0, 31.0, 110], "linear_compressibilities_along_x_y_z_per_TPa": [41.4, 41.4, -9.24], "longitudinal_sound_speed_km_per_s": 4.67, "transverse_sound_speed_km_per_s": 3.34, "mean_sound_speed_km_per_s": 3.61, "debye_temperature_K": 467, "minimum_lattice_thermal_conductivity_W_per_m_K": 1.2}, "structure": {"cell": {"a": 5, "c": 6.775}, "sites": [["In", "1a", 0, 0, 0], ["Al", "2d", "1/3", "2/3", 0.351], ["F", "3f", 0.5864, 0, 0.5], ["F", "6g", 0.0761, 0.352, 0.1933]], "relaxed_in": "r²SCAN", "starting_structure": "a calculated one, made by putting other elements into a structure from the Materials Project or the Crystallography Open Database and relaxing it with the learned potential PET-OMat"}, "ground_state": {"method": "r²SCAN", "program": "dft", "energy_above_hull_meV_per_atom": 28, "magnetic_order": "none"}, "notes_on_the_results": {"notes": ["The crystal is so anisotropic that its polycrystal's moduli are only a rough guide."]}, "run_times": {"this_property": ["r²SCAN relaxation in a fixed cell for the elastic constants, 4 runs (12 atoms, 144 k-points): from 11 s (5 steps) to 13 s (4 steps) on 16 vCPUs (AMD EPYC), summing to 49 s.", "r²SCAN relaxation in a fixed cell for the elastic constants (12 atoms, 144 k-points, 2 steps): 12 s on 4 vCPUs (AMD EPYC).", "Together these used 14 vCPU-minutes."]}}